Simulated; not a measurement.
{"formula": "Ga2O3", "space_group": "R3m", "property": "relaxed structure and formation energy", "method": {"name": "r²SCAN", "program": "dft", "known_error": "On oxides and halides in our tests, it missed measured formation enthalpies by 0.07 eV per atom and volumes by 1% on average. Its competing phases and elements may have used any of our builds. Put on one zero, their energies agreed within 0.13 meV per atom in nine of ten, but about one magnetic run in fifty ended in another state."}, "notes": ["A learned potential took the relaxation's first steps, and DFT finished it. No distortion of lower symmetry was looked for, except any that an order of spins or orbitals brings, so the crystal may be unstable against one.", "The hull is built from a list of measured and predicted phases of these elements, in the same method. Most of those were relaxed by a learned potential and then loosely by DFT, which in a few left the potential's cell as it was.", "A label such as Ga1 counts that element's sites, in the structure's order.", "The formation energy is relative to α-Ga and O₂ molecules.", "The gap in r²SCAN is typically 20 to 30% too narrow, by our tests."], "values": {"formation_energy_eV_per_atom": -2.0, "energy_above_hull_meV_per_atom": 87, "cohesive_energy_eV_per_atom": 4.84, "band_gap_eV": 2.7, "gap_is_direct": true, "least_direct_gap_eV": 2.7, "density_g_per_cm3": 6.11, "volume_Å3_per_atom": 10.19, "magnetic_order": "none", "dimensions_of_bonding": 3, "is_polar": true, "nearest_neighbours_Å": {"Ga–O": 1.81}, "neighbours": {"Ga1": "5 O (3 at 1.81, 1 at 2.00 and 1 at 2.04 Å)", "Ga2": "6 O (3 at 2.04 and 3 at 2.06 Å) [GaO₆ octahedron, angles 80 to 100°]", "O1": "4 Ga (1 at 2.00 and 3 at 2.06 Å)", "O2": "3 Ga at 1.81 Å", "O3": "4 Ga at 2.04 Å"}, "shortest_distances_of_other_pairs_Å": {"Ga–Ga": 3.14}, "lowest_mixture_of_other_formulas": [{"formula": "Ga3O5", "space_group": "Pnma", "share_of_atoms": 0.8, "formation_energy_eV_per_atom": -1.747, "structure_is_from": "the Materials Project"}, {"formula": "GaO", "space_group": "Pbca", "share_of_atoms": 0.2, "formation_energy_eV_per_atom": -1.769, "structure_is_from": "our own calculations"}], "energy_above_that_mixture_meV_per_atom": -249}, "measured": ["Measured on Ga2O3 (C2/m): band gap 4.9 eV (direct).", "Measured on Ga2O3 (C2/m): band gap 4.85 eV (300 K).", "Measured on Ga2O3 (beta, monoclinic, C2/m): band gap 4.6 eV (powder, 300 K, diffuse reflectance).", "Measured on Ga2O3 (β, monoclinic, C2/m): cohesive energy 4.9031 eV per atom (0 K).", "Measured on Ga2O3 (C2/m): cohesive energy 4.94 eV per atom (heats of formation).", "Measured on Ga2O3 (α (corundum), R-3c): density 6.4762 g/cm³ (297 K, X-ray density).", "Measured on Ga2O3 (α, R-3c): density 6.48 g/cm³ (293 K).", "Measured on Ga2O3 (alpha, R-3c): density 6.44 g/cm³.", "Measured on Ga2O3 (C2/m): formation enthalpy -1089 kJ/mol (298 K, Kubaschewski thermochemical tables).", "Measured on Ga2O3 (C2/m): formation enthalpy -1080 kJ/mol (298 K).", "Measured on Ga2O3 (C2/m): formation enthalpy -1083.5 kJ/mol (298 K).", "Measured on Ga2O3 (β, C2/m): smallest direct gap 4.9 eV (ARPES).", "Measured on Ga2O3 (β, monoclinic, C2/m): smallest direct gap 4.76 eV.", "Measured on Ga2O3 (C2/m): volume 10.44 Å³/atom (273 K, diffraction)."], "structure": {"cell": {"a": 3.141, "c": 17.895}, "sites": [["Ga", "3a", 0, 0, 0], ["Ga", "3a", 0, 0, 0.5002], ["O", "3a", 0, 0, 0.1117], ["O", "3a", 0, 0, 0.6648], ["O", "3a", 0, 0, 0.8861]], "relaxed_in": "r²SCAN", "before_relaxation": {"source": "a calculated one from the Alexandria database", "space_group": "R3m", "cell": {"a": 3.186, "c": 18.132}, "sites": [["Ga", "3a", 0, 0, 0], ["Ga", "3a", 0, 0, 0.5001], ["O", "3a", 0, 0, 0.1114], ["O", "3a", 0, 0, 0.6644], ["O", "3a", 0, 0, 0.8859]]}}, "notes_on_the_results": {"notes": ["Through its 5 O, Ga1 shares corners with 12 Ga (Ga–O–Ga 117 to 120°). Through its 6 O, Ga2 shares edges with 6 Ga, and corners with 6 Ga (Ga–O–Ga 117 to 119°).", "The crystal lies 87 meV per atom above another structure of this formula, a measured one (COD 2004987) in space group C2/m. That structure has a formation energy of −2.087 eV per atom and 10.5 Å³ per atom, and is listed with 10 atoms in its primitive cell. On its own mesh of k-points, that structure's gap is 3.0 eV in r²SCAN.", "No moments survive from a start with parallel spins.", "The band gap is direct, at Γ."]}, "run_times": {"relaxation_and_ground_state": ["The learned potential PET-MAD, first guess at the structure, which DFT may not use (5 atoms): 9 s on 4 vCPUs (AMD EPYC).", "r²SCAN single point, 2 runs (5 atoms): 7 s (196 k-points, spin-polarised) and 10 s (864 k-points) on 4 vCPUs (AMD EPYC).", "r²SCAN relaxation (5 atoms, 196 k-points, 5 steps): 8 s on 4 vCPUs (AMD EPYC).", "r²SCAN single point with band energies, 2 runs (5 atoms, 256 k-points): 6 s (bands at 3 k-points) and 9 s (bands at 150 k-points) on 4 vCPUs (AMD EPYC).", "Together these used 3.3 vCPU-minutes."]}}